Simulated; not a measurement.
{"formula": "La5Al2Bi", "space_group": "I4/mcm", "property": "magnetic moments under pressure", "method": {"name": "r²SCAN, from cells of slightly less and more volume with the shape and atoms relaxed, at 0 K", "program": "dft", "known_error": "In our tests of r²SCAN on three strongly magnetic metals, the net moment's fall with pressure was within 12% of the measured one in two of them, but three times too small in YFe₂, and in 29 crystals whose d ln m/d ln V was 1 or more, another meta-GGA found no magnetic order in half, and typically differed by a factor of two in the rest."}, "notes": ["The values leave out spin–orbit coupling.", "The remaining notes are on the crystal's structure and ground state.", "r²SCAN can give a metal moments that are too large, or that the real one lacks, and can choose the wrong order."], "values": {"log_moment_slope_with_log_volume": 1.74, "hydrostatic_bulk_modulus_GPa": 42.0}, "structure": {"cell": {"a": 8.491, "c": 14.35}, "sites": [["La", "4c", 0, 0, 0], ["La", "16l", 0.1709, 0.6709, 0.1464], ["Al", "8h", 0.383, 0.883, 0], ["Bi", "4a", 0, 0, 0.25]], "relaxed_in": "r²SCAN", "starting_structure": "a calculated one from the Alexandria database"}, "ground_state": {"method": "r²SCAN", "program": "dft", "energy_above_hull_meV_per_atom": 23, "magnetic_order": "ferromagnetic"}, "notes_on_the_results": {"notes": ["With 2% less and more volume (steps of 0.02 in ln V), and the shape and atoms relaxed, in the same magnetic order, the pressure changes by +0.88 and −0.80 GPa, which is a bulk modulus of 42.0 GPa. Each 1% of volume changes a by 0.17% and c by 0.65%.", "The integral of the spin density's size, which is 0.33 μB per atom, changes by −3.59% when squeezed and by +3.37% when stretched, so d ln m/d ln V is 1.74. The net moment changes by −0.020 and +0.025 μB per formula unit."]}, "run_times": {"this_property": ["r²SCAN relaxation in a fixed cell, 5 runs (16 atoms, 200 k-points, spin-polarised): from 50 s to 1.9 min (both of those: 3 steps) on 16 vCPUs, summing to 6.5 min."]}}